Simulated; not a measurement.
{"formula": "Ba2RhNbO6", "space_group": "Fm-3m", "property": "lattice thermal conductivity", "of": {"temperature_K": 300}, "method": {"name": "the phonons' Boltzmann equation with three-phonon, four-phonon and isotope scattering, and wave-like tunnelling between branches, on forces from r²SCAN", "program": "The DFT code, phono3py 4.13 and FourPhonon 1.3, with our own scripts for the force constants", "known_error": "In our test of r²SCAN near 300 K on 44 crystals that are bonded in three dimensions, it lay typically 13% above single crystals' measured values and 50% above polycrystals', and one in ten was off by a factor of 2."}, "notes": ["The conductivity is a mean over directions, for the perfect lattice as it is at 0 K, whether or not that survives to this temperature.", "The force constants were fitted to the forces in 52 randomly displaced supercells, with Born charges found by perturbation theory with r²SCAN.", "The strongest bonds set the cubic forces' share, which says little of a loosely held atom.", "The carriers' medians are weighted by the heat that each mode carries, and that of the free path needn't be the product of the other two. These medians follow whichever modes still carry the heat, so more scattering can raise them.", "Branches are counted from the lowest at each wavevector.", "The phonons' mesh has 729 wavevectors, and a listed mode's share of the heat is that of all its equivalent wavevectors together. The modes nearest Γ also stand for the longer waves that the mesh misses, so their shares, and those of the lowest frequencies, depend on the mesh.", "Tunnelling between branches is in the conductivity, and is left out of the shares of the heat and of the medians.", "The crystal is taken as perfectly ordered, and any mixing of its elements on one kind of site, as in a solid solution, would usually lower the conductivity, and greatly if their masses differ widely.", "Wavevectors q are in the reciprocal axes of the conventional cell.", "The remaining notes are on the crystal's structure and ground state.", "In our tests on compounds of Rh, Ir, Pd, Pt or Au with oxygen or a halogen, the gap in r²SCAN was typically 30 to 50% narrower than HSE06's, which may itself be too wide."], "caution": "The crystal's structure or ground state is in some doubt; see the notes after the results.", "values": {"conductivity_W_per_m_K": 10, "isotopically_pure_conductivity_W_per_m_K": 10, "conductivity_in_100_nm_grains_W_per_m_K": 6.6, "frequency_below_which_heat_is_carried_in_100_nm_grains_cm-1": {"50%": 128, "90%": 316}, "percent_of_heat_by_the_lowest_three_branches_in_100_nm_grains": 44, "lattice_thermal_diffusivity_mm2_per_s": 4.1, "isochoric_heat_capacity_MJ_per_m3_K": 2.5, "heat_carriers": {"median_free_path_nm": 56, "median_speed_km_per_s": 3.1, "median_lifetime_ps": 11, "percent_of_heat_capacity_that_carries_half_the_heat": 0.94}, "frequency_below_which_heat_is_carried_cm-1": {"50%": 80, "90%": 260}, "percent_of_heat_by_frequency_cm-1": {"0 to 50": 30, "50 to 100": 31, "100 to 150": 7, "150 to 200": 13, "200 to 250": 7, "250 to 300": 4, "300 to 350": 2, "over 350": 5}, "percent_of_heat_by_branch": {"1": 20, "2": 19, "3": 24, "4": 2, "5": 1, "6": 3, "7 to 30": 32}, "modes_that_carry_the_most_heat": [{"branch": 3, "at": "q = (1/9, 1/9, 1/9)", "equivalent_wavevectors": 8, "frequency_cm-1": 50, "speed_km_per_s": 6.1, "lifetime_ps": 44, "percent_of_heat": 10.1}, {"branch": 3, "at": "q = (2/9, 0, 0)", "equivalent_wavevectors": 6, "frequency_cm-1": 60, "speed_km_per_s": 6.2, "lifetime_ps": 30, "percent_of_heat": 5.1}, {"branch": 1, "at": "q = (1/9, 1/9, 1/9)", "equivalent_wavevectors": 8, "frequency_cm-1": 30, "speed_km_per_s": 3.6, "lifetime_ps": 63, "percent_of_heat": 5.1}, {"branch": 2, "at": "q = (1/9, 1/9, 1/9)", "equivalent_wavevectors": 8, "frequency_cm-1": 30, "speed_km_per_s": 3.6, "lifetime_ps": 63, "percent_of_heat": 5.1}, {"branch": 3, "at": "q = (1/3, 1/9, 1/9)", "equivalent_wavevectors": 24, "frequency_cm-1": 93, "speed_km_per_s": 5.0, "lifetime_ps": 11, "percent_of_heat": 3.7}, {"branch": 3, "at": "q = (2/9, 2/9, 0)", "equivalent_wavevectors": 12, "frequency_cm-1": 80, "speed_km_per_s": 5.5, "lifetime_ps": 16, "percent_of_heat": 3.5}, {"branch": 1, "at": "q = (2/9, 0, 0)", "equivalent_wavevectors": 6, "frequency_cm-1": 32, "speed_km_per_s": 3.4, "lifetime_ps": 66, "percent_of_heat": 3.3}, {"branch": 2, "at": "q = (2/9, 0, 0)", "equivalent_wavevectors": 6, "frequency_cm-1": 32, "speed_km_per_s": 3.4, "lifetime_ps": 66, "percent_of_heat": 3.3}], "heat_capacity_weighted_anharmonic_linewidth_percent_of_frequency": 1.5, "cubic_forces_at_classical_thermal_displacements_percent_of_harmonic": 14, "four_phonon_percent_of_heat_carrying_phonons_scattering": 4, "tunnelling_percent_of_conductivity": 3}, "structure": {"cell": {"a": 8.098}, "sites": [["Ba", "8c", 0.25, 0.25, 0.25], ["Rh", "4a", 0, 0, 0], ["Nb", "4b", 0.5, 0.5, 0.5], ["O", "24e", 0.254, 0, 0]], "relaxed_in": "r²SCAN", "starting_structure": "a calculated one from the Alexandria database"}, "ground_state": {"method": "r²SCAN", "program": "dft", "energy_above_hull_meV_per_atom": 12, "magnetic_order": "none"}, "notes_on_the_results": {"notes": ["The conductivity would be 5% higher without four-phonon scattering, and 1% lower in the relaxation-time approximation.", "Our own correction for the longest sound waves, which phono3py's mesh samples poorly, gives 15% of the conductivity.", "The grains' walls are taken to scatter every phonon. The conductivity in grains includes 0.34 W/(m K) of tunnelling, which was calculated again with the walls' scattering added to the modes' widths.", "Tunnelling isn't calculated again for the mean values without four-phonon scattering and with one isotope of each element, but is held at 0.34 W/(m K).", "By the fitted force constants, the lowest optical mode at Γ is 125 cm⁻¹, with 100% of its kinetic energy on Ba; and the lowest mode of the waves that double the cell, at L, is 91 cm⁻¹, moving the atoms mostly across the wavevector, with 84% of its kinetic energy on Ba and 13% on Nb. A mode can be low because its atoms are heavy, so these shares needn't show which atom is held most loosely.", "A separate calculation of its harmonic spectrum, by frozen waves, found no imaginary mode at its own wavevectors.", "The remaining notes are on the crystal's structure and ground state.", "The crystal lies 12 meV per atom above another structure of this formula, one built by analogy with a form of Ba₂CrNbO₆, in space group P6_3/mmc."]}, "run_times": {"this_property": ["Drawing of randomly displaced supercells: 2 s on 4 vCPUs (Intel Xeon).", "r²SCAN single point, 24 runs: from 9 s (50 atoms, 9 k-points) to 18 s (50 atoms, 16 k-points) on 16 vCPUs (AMD EPYC), summing to 4.7 min.", "r²SCAN single point, 32 runs: from 15 s (30 atoms, 12 k-points) to 31 s (50 atoms, 2×2×2 k-mesh) on 4 vCPUs (AMD EPYC), summing to 12 min.", "r²SCAN DFPT permittivity and Born charges with their ground state (10 atoms, 6×6×6 k-mesh, further k-points of its own for the field's response): 12 s on 16 vCPUs (AMD EPYC).", "phono3py and FourPhonon, phonon Boltzmann transport with three-phonon scattering and randomly sampled four-phonon processes, after a fit of force constants to given forces (10 atoms, 729 three-phonon q-points): 47 s on 16 vCPUs (AMD EPYC).", "Together these used 2.3 vCPU-hours."]}}